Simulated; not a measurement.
{"defect": "a regular Hf atom, as a place where a carrier may trap itself", "place": "4.0 Å into the amorphous HfO₂ from interface 2, amorphous In₃GaZn₂O₈ over amorphous HfO₂", "stack": "amorphous HfO₂ on amorphous In₃GaZn₂O₈", "series": ["regular sites of one stack as traps, in a stack of amorphous HfO₂ on amorphous In₃GaZn₂O₈"], "model": "The clean cell has 260 atoms and is 11.0 × 11.0 Å in the plane. It repeats 14 Å of amorphous In₃GaZn₂O₈ and 12 Å of amorphous HfO₂, with no vacuum. The periodic stack has 14 Å of amorphous In₃GaZn₂O₈ and 12 Å of amorphous HfO₂, with two abrupt interfaces and no hydrogen. Both glasses were melted and quenched together, with walls to keep their cations from mixing, on the learned potential NEP89, and then annealed on the learned potential PET-MAD, while a restraint kept the layers from polarising along the normal. This one was chosen from 8 that r²SCAN relaxed, by their energies, gaps, built-in fields and odd coordinations. It was quenched as InGaZnO₄, and In then replaced half of the Ga, evenly in depth and on the sites with more neighbours. r²SCAN aged it by keeping whichever of 812 local disturbances lowered it, and relaxed its atoms and its period at a fixed area. The glass rearranged on that replacement, with atoms moving by up to 2.3 Å, so a site may have other neighbours than in the InGaZnO₄ stack. The disorder of so small a cell leaves a built-in field of about 0.4 V/nm in the amorphous In₃GaZn₂O₈, in r²SCAN. It is one model of many possible local structures.", "method": "Plane-wave PAW DFT in our DFT code, with waves that fade out about a cutoff of 510 eV and end at 561, the one k-point (¼, ¼, ¼) and 0.01 eV of Gaussian smearing. The meta-GGA r²SCAN and the screened hybrid HSE06 each relaxed all the atoms, at a fixed lattice. The learned potential PET-MAD, which knows no charge, relaxed 32 starts near this site and proposed 2 forms. Rough neutral single points, and then the relaxed states' orbitals, suggested which charges could be stable with the Fermi level between about -0.2 and 3.9 eV on HSE06's scale below. No charge past ±4 was tried, nor past ±2 in a cell that differs from the clean one only by an O atom or an added H. r²SCAN relaxed the likeliest forms, and some that were built by rule, with the charge 0 or −1. In each charge that it held, it also relaxed any new form among the lowest two that another learned potential found from those forms and 32 or more distortions. That search had two rounds, whose starts and forms are counted together, repeats included. The second had more and other distortions, and handed up to twice as many forms to r²SCAN. HSE06 relaxed the lowest of them and further starts, with the charge 0 or −1. Each charge's lowest state was then solved again, in every functional, with a free spin and a search for lower electronic states. A charge counts only if it stays at the defect. Its periodic images are removed by this study's own solution of Komsa and Pasquarello's model, with a Gaussian charge and a fitted dipole between layers of calculated permittivity, lined up at the far atoms. As a check, HSE06 relaxed each state again in a cell of twice the area, without that search. A layer's band edges are calculated apart, in the same functional on a k-mesh, and lined up by the potential at its inner atoms. They are the bulk material's, and lack a thin layer's confinement, though a monolayer's are those of the lone sheet. A crystal's have r²SCAN's shift from spin–orbit coupling, which nothing else has, and a glass's lie in the tails of its bands. No energy has vibrations or temperature.", "known_errors": "Against 10 measured levels of dangling bonds at Si and SiC under SiO₂, HSE06 was 0.58 eV off on average (28% of the gap). That failed our check, as it did no better between like cases than predicting no change. On Si its +1/0 levels were on average 0.31 eV too low (28%), and its 0/−1 levels 0.13 eV too high (12%). On SiC those of a C adatom over a second-layer C, which may not be the measured centre, were 2.01 eV too high (62%). Against 46 measured levels of main-group defects in bulk crystals, placed in the middle of such stacks' channels, HSE06 gave a value for 43, and was 0.13 eV off on average (7% of the gap). That missed our marks, but beat predicting no change between like cases. Against 24 measured levels of transition metals placed likewise, HSE06 was 0.18 eV off on average (13% of the gap). That passed our check. Against 9 measured levels in insulators, which are less surely assigned, HSE06 gave a value for 7, and was 0.54 eV off on average (8% of the insulator's calculated gap), mostly too low. That missed our marks, but beat predicting no change between like cases. Against 36 measured valence offsets at insulators, HSE06 was 0.73 eV off on average (36% of their size), mostly too low. That missed our marks, but beat predicting no change between like cases. HSE06's isotropic hyperfine couplings were a median of 22% from 9 measured ones. That missed our marks, but beat predicting no change between like cases. A 4×4 k-mesh moved r²SCAN's formation energies of seven defects by up to 0.03 eV (about 1%) in a stack on Si that is 12 Å wide, and a Si vacancy's by 0.18 eV (about 5%) in one of 11 Å. The search for forms had one round unless the method says two, and it can miss a lower one, above all in a glass. After one round, a harder search put some charge over 0.1 eV lower in r²SCAN in 18 of 70 random defects, by 0.55 eV on average (19% of those formation energies) and up to 1.3. After two, a third round did so in 8 of 50 others, by 0.47 eV on average (23% of those formation energies) and up to 1.0. A state with fewer than two unpaired electrons had our DFT code's light search for lower electronic states, and its standard one lowered none of 180 such states. In 139 defects, VASP's r²SCAN levels on the same structures differed by 0.02 eV on average (0.8% of the first layer's HSE06 gap).", "notes": ["The clean stack has this site as it stands, so the formation energies are only those of charging or reshaping it.", "None of the other charges that were tried gave HSE06 a deep level in that range. This cell can't show a shallow level.", "The defect may have further levels in its own layer's wider gap, since a charge whose orbital lies in the bands of amorphous In₃GaZn₂O₈ can't be kept on it here.", "In HSE06 the valence band of amorphous HfO₂ reaches into the gap of amorphous In₃GaZn₂O₈, to 0.08 eV, so a level or a Fermi level under that lies in that band."], "conventions": "Edges, levels and orbitals count from each functional's own valence edge of amorphous In₃GaZn₂O₈, where that layer comes nearest to the defect. A formation energy has the Fermi level there. Atoms keep their numbers in the clean stack. The near atoms' places count from the defect's centre, with z across the layers. Each is at its periodic image nearest that, so a bond may cross the cell's edge. An IAO charge is an atom's charge in our DFT code's intrinsic atomic orbitals.", "the_site_in_the_clean_stack_in_HSE06": {"atoms": [{"atom": "Hf142", "bonds_angstrom": ["O 1.917", "O 2.002", "O 2.023", "O 2.047", "O 2.144"], "iao_charge": 1.54}]}, "band_edges_eV": {"HSE06": {"amorphous In₃GaZn₂O₈": {"valence": 0.0, "conduction": 2.26}, "amorphous HfO₂": {"valence": 0.08, "conduction": 5.63}}, "HISS": {"amorphous In₃GaZn₂O₈": {"valence": 0.0, "conduction": 3.19}, "amorphous HfO₂": {"valence": 0.07, "conduction": 6.43}}, "TASK": {"amorphous In₃GaZn₂O₈": {"valence": 0.0, "conduction": 2.07}, "amorphous HfO₂": {"valence": -0.1, "conduction": 5.22}}, "r²SCAN": {"amorphous In₃GaZn₂O₈": {"valence": 0.0, "conduction": 1.18}, "amorphous HfO₂": {"valence": -0.03, "conduction": 4.42}}}, "lowest held charges as the Fermi level rises through the gap of amorphous In₃GaZn₂O₈": {"HSE06": ["0"], "HISS": ["0"], "TASK": ["0"], "r²SCAN": ["0"]}, "charge_states": [{"charge": "0", "formation_energy_eV": {"HSE06": 0.0, "HISS": 0.0, "r²SCAN": 0.0}, "in_HSE06": {"net_spin_moment_mu_B": 0, "atoms": [{"atom": "Hf142", "bonds_angstrom": {"O87": 1.917, "O135": 2.002, "O200": 2.023, "O189": 2.047, "O106": 2.144}, "iao_charge": 1.54, "iao_charge_in_the_clean_stack": 1.54}], "largest_move_of_a_host_atom_angstrom": {"within 5 Å": 0.0, "beyond": 0.0}, "included_correction_for_periodic_images_eV": 0.0, "near_atoms_angstrom": {"Hf142": [0.0, 0.0, 0.0], "O87": [-0.9, 1.11, -1.28], "O135": [-0.16, -1.91, -0.56], "O200": [2.02, -0.12, 0.13], "O189": [-0.93, -0.88, 1.6], "O106": [0.41, 1.39, 1.58], "Hf151": [2.3, 0.73, 2.02], "O120": [1.81, -0.03, -2.67], "Hf141": [-0.94, -2.94, 1.14], "O256": [-2.07, 1.67, 2.28], "Hf155": [-0.91, 0.37, 3.41], "O199": [-3.15, -0.49, -1.76], "Hf153": [1.09, -3.18, -1.53], "Hf180": [-2.32, 1.17, -2.64], "O192": [1.09, -0.37, 3.55], "Hf154": [3.5, -0.44, -1.47], "Hf162": [-0.67, 3.18, 2.01]}}, "change of HSE06's formation energy in a cell of twice the area, eV": 0.0}], "charges_tried_and_not_held": {"HSE06": {"−1": "an electron lay in the stack's own empty states, wholly or in part"}, "r²SCAN": {"−1": "an electron lay in the stack's own empty states, wholly or in part"}}, "run_times": ["r²SCAN relaxation in our DFT code, 3 runs (260 atoms): 133 to 437 s each on 16 vCPUs (AMD EPYC, Intel Xeon).", "search of the defect's forms with the learned potential PET-MAD, 2 runs (260 atoms): 111 to 203 s each on 16 vCPUs (Intel Xeon).", "r²SCAN single point with a search for lower states in our DFT code, 2 runs (260 atoms): 209 to 683 s each on 32 vCPUs (AMD EPYC, Intel Xeon).", "r²SCAN rough single points on the proposed forms in our DFT code (260 atoms): 138 s on 16 vCPUs (Intel Xeon).", "relaxations with a learned potential, and not DFT, 2 runs (260 atoms): 7 to 12 s each on one shared H100.", "HSE06 relaxation in our DFT code (260 atoms): 35 s on one H200.", "HSE06 single point with a search for lower states in our DFT code (260 atoms): 1,199 s on 32 vCPUs (AMD EPYC).", "HSE06 relaxation in our DFT code (260 atoms): 305 s on 32 vCPUs (AMD EPYC).", "HSE06 relaxation in our DFT code, 3 runs (260 to 520 atoms): 41 to 44 s each on one H100.", "HSE06 single point with a search for lower states in our DFT code (260 atoms): 63 s on one H100.", "HISS single point with a search for lower states in our DFT code (260 atoms): 90 s on one H100.", "HISS single point with a search for lower states in our DFT code (260 atoms): 1,479 s on 32 vCPUs (AMD EPYC).", "TASK single point with a search for lower states in our DFT code (260 atoms): 19 s on one H100.", "TASK single point with a search for lower states in our DFT code (260 atoms): 177 s on 32 vCPUs (AMD EPYC)."]}